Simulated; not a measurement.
{"formula": "Zr6RhPt", "space_group": "R-3", "property": "optical response and colour of a metal", "method": {"name": "r²SCAN", "program": "dft", "known_error": "In our tests on 21 metals, its reflectance near 633 nm missed the measured one by 4 percentage points in the median, but by 19 to 28 in copper, TiN and AuAl₂, and in an earlier test by 38 in VN."}, "notes": ["The spectrum is that of independent particles, without local fields or spin–orbit coupling. The free electrons' damping isn't calculated, but taken as 0.1 eV. The transitions between bands are smeared by 0.1 eV, and their lifetimes, which would smooth peaks and dips, are left out.", "A reflectance is a flat surface's at normal incidence, and the colour is that of its mirror reflection in daylight. They and ε are means over polarisations. The film is free-standing and has that mean ε, and the sunlight is AM1.5G. The sphere is far smaller than the wavelength, and a value for a range is a mean over photon energy. The dip is the lowest clear local minimum from 390 to 750 nm, and its place is only rough.", "The lowest plasmon is taken as the first energy at which ε₁ rises through zero with an ε₂ under 2, or under 5 if that zero is sharp. The strongest peak of energy loss can lie far higher. Over 8 eV ε₁ often grazes zero, so the plasmon can be many eV wide, and another zero could have counted. Its energy hasn't been tested against measurement."], "values": {"unscreened_plasma_energy_of_free_electrons_eV": 3.6, "least_unscreened_plasma_energy_over_polarisations_eV": 3.41, "polarisation_of_plasmon_and_onset": "none, as they are those of the mean ε", "lowest_plasmon_eV": 16.08, "interband_onset_eV": null, "reflectance_percent": {"450 nm": 62, "550 nm": 69, "633 nm": 64, "650 nm": 64}, "permittivity_at_633_nm": {"ε1": -6.1, "ε2": 31}, "dip_in_reflectance": {"wavelength_nm": 660, "reflectance_percent": 63}, "interband_ε2": {"0.5 eV": 123, "0.75 eV": 67, "1 eV": 45, "1.25 eV": 39, "1.5 eV": 36, "2 eV": 31, "3 eV": 12, "5 eV": 9.0}, "plasmonic_quality_−ε1/ε2_at_633_nm": 0.2, "colour_CIELAB": {"L*": 86, "a*": -4, "b*": 4, "C*": 6}, "sunlight_absorbed_by_an_opaque_piece_percent": 33, "daylight_through_a_10_nm_film_percent": 15, "width_of_hyperbolic_range_eV": 0.0, "absorption_of_a_small_sphere_in_water_um2_per_um3": {"400 to 700 nm": 14, "700 to 1350 nm": 3.8}, "mean_interband_ε2_from_800_to_2500_nm": 55}, "structure": {"cell": {"a": 7.608, "c": 9.607}, "sites": [["Zr", "18f", 0.0009, 0.2565, 0.7485], ["Rh", "3a", 0, 0, 0], ["Pt", "3b", 0, 0, 0.5]], "relaxed_in": "r²SCAN", "starting_structure": "a calculated one from the Alexandria database"}, "ground_state": {"method": "r²SCAN", "program": "dft", "energy_above_hull_meV_per_atom": 74, "magnetic_order": "none"}, "notes_on_the_results": {"notes": ["The free electrons' plasma energy is 3.60 eV (3.7 across c and 3.4 along c). The mean ε₁ first rises through zero at 4.62 eV, but with an ε₂ of 8.1 that is too damped to count as a plasmon. The lowest zero that is sharp, or has little loss, is the plasmon at 16.08 eV.", "The mean ε₂ of the transitions between bands is already over 1 at 0.3 eV, the lowest energy that is looked at, so no onset is given. A clear window, in which it stays under 1 just above the plasmon, is looked for only where the plasmon lies under 5 eV.", "At 633 nm, depending on the polarisation, it reflects 63% across c and 66% along c, a contrast of 2 points by the unrounded values.", "The absorption of a small sphere of it in water has no strong, clear peak between 0.5 and 5 eV, but rises to 54 μm² per μm³ by 5 eV. The sphere's plasmon needs ε₁ near −3.5 and a small ε₂.", "From 4.51 eV to 5.00 eV, ε₁ is negative for one polarisation and positive for another. But to count as hyperbolic it has to be larger in size than ε₂ in both, and no such range is 0.05 eV wide. Within that stretch it comes nearest at 4.58 eV, where ε is −0.64 + 7.8i across c and 0.69 + 7.8i along c."]}, "run_times": {"this_property": ["r²SCAN single point with independent-particle optics (8 atoms, 432 k-points, 144 bands, k·p interpolation between the k-points): 3.2 min on 4 vCPUs (Intel Xeon)."]}}